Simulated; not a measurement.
{"subject": "Diffusion of one Nb adatom on bare cubic TaN(100), distorted", "series": ["Adatoms on bare cubic TaN(100), distorted, in which the adatom changes", "Nb adatoms on bare faces of compounds and semiconductors, in which the substrate changes"], "substrate": "The cell has Ta₄₈N₄₈ and one adatom, in 12.41 × 12.41 Å at 90°, and is 20.4 Å high. The slab was cut from the bulk crystal, with 3 atomic layers. The lowest is held at the bulk's places. The best arrangements from annealing with the learned potential PET-MAD-S were at most 0.01 eV lower in DFT. Its lattice constants are r²SCAN+rVV10's. Real cubic TaN has vacancies. This perfect, thin slab distorts, which in r²SCAN+rVV10 lifts one top N in four and lowers the energy by about 0.17 eV for each top Ta. That pattern is this cell's, not a measured one, and another functional or an adsorbate can change it. The clean slab was relaxed in each semilocal method, also from one random shake, which found nothing lower by over 0.02 eV.", "method": {"rev-vdW-DF2": "Plane-wave PAW in the DFT code, with a cutoff of 510 eV (the middle of a smooth one), 3 × 3 k-points centred on Γ, Gaussian smearing of 0.15 eV extrapolated to zero, and a dipole correction. Sites and saddles were run without spin, unless a test of each found a lower magnetic state. Each site and saddle is converged to 0.03 eV/Å on DFT's own forces, and each saddle's DFT curvature along its path is negative or nearly zero, unless a doubt says otherwise. Forces had an SCF tolerance of 1e-6 eV an atom, which is looser than the default. Each energy had the default, and the program's search for lower electronic states. In a magnetic slab that search keeps the order of the slab's moments.", "r²SCAN+rVV10": "Converged in the same way in the same cell, with a cutoff of 510 eV. Its points began at rev-vdW-DF2's, and it had no search of its own for other sites or paths.", "RPBE": "Converged in the same way in the same cell, with a cutoff of 510 eV. rev-vdW-DF2's points didn't give its barriers, so it had a search of its own, from those paths.", "search": "The learned potential PET-MAD-S v1.6.0 and then PET-OMat-S v1.0.0, corrected to this case's 499 rev-vdW-DF2 points, proposed the structures. From 21 unlike places it found 36 sites and traced 111 paths between sites. Exchange with the surface's atoms isn't covered. Every energy here is DFT's, but which sites a saddle joins, and the stability of each point in other directions, rest on that corrected potential.", "left_out": "The energies have no zero-point or thermal part, and no spin–orbit coupling. The cell is neutral, and the surface has no defects but those named."}, "known_errors": ["Against 87 measured barriers on flat faces, mostly of metals, r²SCAN+rVV10's median error is 26% (0.08 eV), more often too high than too low, which misses our mark of 20%. Between cases that share an adatom or a substrate and differ by over 0.1 eV, it has the right order in 169 of 186 pairs, with a mean error of 47% of the mean difference. The measurements have errors too, and those of different laboratories sometimes differ severalfold. Only 9 of them aren't on metals (Ge(001), Si(001), TiO2(110), graphene), and there the median error is 31% (0.09 eV), or 26% in PBEsol.", "Against 26 measured adsorption energies of metal atoms, nearly all on metals, r²SCAN+rVV10's median error is 26% (0.53 eV; always guessing the measured median gives 15%), and it binds too strongly in 21. That misses our mark of 10%.", "A harder search from other starts, begun on another potential, was made for 19 random cases of this sort (4 slower ones, on the less symmetric faces above all, had not ended, and may do worse). It changed 1 of 18 barriers by over 0.03 eV (+0.12 eV), and 3 more had a value in only one of the searches. Rearranged structures are only met by chance, and it met one over 0.1 eV below the usual search's lowest in 4 of those cases. In one its lowest site was 0.1 eV (3%) lower.", "Thicker or wider slabs of this sort weren't tried with an adatom."], "meanings": "An adsorption energy is from the clean slab and the free atom, and is negative where the atom binds. A barrier for hopping is the highest saddle on the lowest route that was found from the adatom's lowest site to a copy of it, less that site's energy. A structure counts as rearranged, and not as a site, if an atom of the slab has left its place, or if the adatom lies over 2 Å below where it would touch the slab from above (by covalent radii).", "doubts": ["Some of these results are doubtful; see the notes after them."], "not_found": ["RPBE has no barrier for hopping in the easiest direction, as its search ended with no route whose site and highest saddle it had both matched to converged ones.", "The barrier for hopping in the easiest direction isn't given in rev-vdW-DF2 and r²SCAN+rVV10, as atoms of this thin slab's middle layer have come off the held one.", "The barrier for hopping in any other direction isn't given in rev-vdW-DF2 and r²SCAN+rVV10, as atoms of this thin slab's middle layer have come off the held one.", "The adsorption energy isn't given in rev-vdW-DF2, r²SCAN+rVV10 and RPBE, as atoms of this thin slab's middle layer have come off the held one."], "sites_and_saddles_in_rev-vdW-DF2": {"lowest site": {"nearest_neighbours_A": "1 N at 2.08, 4 Ta at 2.80", "height_over_the_clean_slab's_outermost_atom_A": 1.96, "most_displaced_atom_of_the_slab": "N, by 0.80 Å", "adatom's_Bader_charge_e": 0.1, "adatom's_Hirshfeld_moment_muB": 0.0, "change_in_the_work_function_eV": -0.38, "atoms_around_the_adatom_A": "Nb 0.00 0.00 0.00; N 0.01 0.00 -2.08; Ta -1.50 1.50 -1.83; Ta -1.49 -1.52 -1.83; Ta 1.51 1.51 -1.81; Ta 1.52 -1.50 -1.81; N -3.14 0.00 -2.14; N 0.01 3.16 -2.13; N 0.01 -3.16 -2.13; N 3.17 0.00 -2.12"}, "saddle of the hop in the easiest direction, whose barrier isn't given": {"energy_over_the_lowest_site_eV": 0.87, "nearest_neighbours_A": "1 N at 1.97, 2 Ta at 2.60", "height_over_the_clean_slab's_outermost_atom_A": 1.63, "most_displaced_atom_of_the_slab": "N, by 0.38 Å", "adatom's_Bader_charge_e": 0.41, "adatom's_Hirshfeld_moment_muB": 0.0, "change_in_the_work_function_eV": -0.18, "adatom's_rough_share_of_the_motion_along_the_path": 0.33, "atoms_around_the_adatom_A": "Nb 0.00 0.00 0.00; N 0.02 -1.09 -1.64; Ta -1.52 0.68 -1.99; Ta 1.56 0.65 -1.98; N 0.06 2.31 -1.77; Ta 1.54 -2.54 -2.12; Ta -1.47 -2.60 -2.12; N -3.09 -0.93 -1.97; N 3.13 -0.92 -1.97"}, "saddle of the hop in another direction, whose barrier isn't given": {"energy_over_the_lowest_site_eV": 0.946, "nearest_neighbours_A": "1 N at 2.03, 2 Ta at 2.59", "height_over_the_clean_slab's_outermost_atom_A": 1.47, "most_displaced_atom_of_the_slab": "N, by 0.38 Å", "adatom's_Bader_charge_e": 0.48, "adatom's_Hirshfeld_moment_muB": 0.0, "change_in_the_work_function_eV": -0.13, "adatom's_rough_share_of_the_motion_along_the_path": 0.66, "atoms_around_the_adatom_A": "Nb 0.00 0.00 0.00; N -0.89 0.00 -1.82; Ta 0.87 -1.56 -1.88; Ta 0.88 1.56 -1.88; N 2.38 0.00 -1.11; Ta -2.47 -1.62 -1.92; Ta -2.46 1.63 -1.92; N -0.75 3.14 -1.85; N -0.75 -3.14 -1.85; Ta -0.95 0.00 -4.00"}, "other site 1": {"energy_over_the_lowest_site_eV": 0.086, "nearest_neighbours_A": "2 N at 2.10, 2 Ta at 2.57", "height_over_the_clean_slab's_outermost_atom_A": 1.57, "most_displaced_atom_of_the_slab": "N, by 1.21 Å, with its neighbours 1 Ta at 2.06, 1 Nb at 2.10, 1 Ta at 2.16, 1 Ta at 2.29 Å", "adatom's_Bader_charge_e": 0.74, "adatom's_Hirshfeld_moment_muB": 0.0, "change_in_the_work_function_eV": -0.1, "atoms_around_the_adatom_A": "Nb 0.00 0.00 0.00; N 0.61 1.87 -0.72; N -0.60 -1.88 -0.72; Ta -1.59 -0.26 -2.00; Ta 1.59 0.26 -2.00; Ta 1.14 -2.59 -1.77; Ta -1.14 2.60 -1.77; N 3.06 -1.50 -1.90; N -3.07 1.50 -1.93; Ta 1.62 3.13 -2.00; Ta -1.62 -3.14 -2.00; N -3.26 -1.63 -1.87; N 3.27 1.63 -1.91"}, "other site 2": {"energy_over_the_lowest_site_eV": 0.097, "nearest_neighbours_A": "2 N at 2.07, 1 Ta at 2.57, 1 Ta at 2.58", "height_over_the_clean_slab's_outermost_atom_A": 1.56, "most_displaced_atom_of_the_slab": "N, by 1.15 Å, with its neighbours 1 Ta at 2.03, 1 Nb at 2.07, 1 Ta at 2.23, 1 Ta at 2.35 Å", "adatom's_Bader_charge_e": 0.76, "adatom's_Hirshfeld_moment_muB": 0.0, "change_in_the_work_function_eV": -0.08, "atoms_around_the_adatom_A": "Nb 0.00 0.00 0.00; N 0.53 1.85 -0.77; N -0.59 -1.83 -0.76; Ta 1.59 0.24 -2.01; Ta -1.63 -0.13 -1.99; Ta 1.18 -2.66 -1.84; Ta -1.32 2.93 -1.94; N 3.05 -1.48 -1.87; N -3.12 1.55 -1.92; Ta 1.51 3.14 -1.95; Ta -1.63 -3.06 -1.99; N -3.26 -1.57 -1.85; N 3.22 1.67 -1.92"}, "other site 3": {"energy_over_the_lowest_site_eV": 0.114, "nearest_neighbours_A": "1 N at 1.99, 1 N at 2.14, 1 Ta at 2.56, 1 Ta at 2.58", "height_over_the_clean_slab's_outermost_atom_A": 1.59, "most_displaced_atom_of_the_slab": "N, by 1.08 Å, with its neighbours 1 Ta at 1.99, 1 Nb at 1.99, 1 Ta at 2.34, 1 Ta at 2.38 Å", "adatom's_Bader_charge_e": 0.74, "adatom's_Hirshfeld_moment_muB": 0.0, "change_in_the_work_function_eV": -0.14, "atoms_around_the_adatom_A": "Nb 0.00 0.00 0.00; N 0.69 1.71 -0.77; N 0.04 -1.82 -1.12; Ta 1.66 -0.11 -1.95; Ta -1.52 -0.31 -2.06; Ta -1.13 2.62 -1.92; N -3.01 1.32 -1.96; Ta 1.70 2.87 -2.02; N -3.04 -1.84 -1.88; Ta -1.33 -3.27 -2.03; N 3.32 1.33 -1.95; N 3.19 -1.73 -1.89; Ta 1.52 -3.24 -2.03"}}, "in_the_other_searches": {"RPBE": {"lowest site": {"nearest_neighbours_A": "1 N at 2.09, 1 N at 2.10, 1 Ta at 2.59, 1 Ta at 2.62, 1 Ta at 3.10", "size_of_the_adatom's_moment_muB": 0.0}}}, "clean_surface": {"work_function_eV": {"rev-vdW-DF2": 3.69, "r²SCAN+rVV10": 3.33, "RPBE": 3.24}, "top_layer's_d_band_centre_from_the_Fermi_level_eV": {"rev-vdW-DF2": {"Ta": 0.46}}, "largest_Hirshfeld_moment_of_an_atom_muB": {"rev-vdW-DF2": 0.0, "r²SCAN+rVV10": 0.34, "RPBE": 0.0}}, "free_atom": {"moment_muB": {"rev-vdW-DF2": 5.0, "r²SCAN+rVV10": 5.0, "RPBE": 5.0}, "has_fractional_occupations_in": ["rev-vdW-DF2"]}, "notes_on_the_results": {"doubts": ["A structure from another search, in which atoms of this thin slab's middle layer have come off the held one, lies 0.52 eV lower in rev-vdW-DF2 and 0.59 eV lower in r²SCAN+rVV10. It isn't counted as a site.", "The search in rev-vdW-DF2 ended with a site or path that DFT hadn't converged and that might change a barrier.", "The search in RPBE stopped at its limit of paths or time, with rival routes untraced, so a barrier may be too high.", "rev-vdW-DF2 converged on a lower minimum than the one given, which the search's last paths don't include, so it may have missed a lower site.", "In rev-vdW-DF2 a path between sites that is lower than the hop leads down into a rearranged structure, on the corrected potential. It wasn't counted as a hop, so the atom may well sink or react before it hops, and no rates are given.", "At the lowest site an atom far from the adatom has moved by 0.6 Å, so its energy probably depends on the cell's size.", "At the saddle of the hop in the easiest direction an atom far from the adatom has moved by 0.4 Å, so its energy probably depends on the cell's size.", "For the saddle of the hop in the easiest direction and other site 2, the program warned in r²SCAN+rVV10 that it couldn't confirm the electronic state as the lowest.", "The clean slab is magnetic in r²SCAN+rVV10 (up to 0.34 μB on an atom), but not in rev-vdW-DF2 and RPBE. That magnetism may be an error of the functional, which its values then carry."]}, "run_times": ["r²SCAN+rVV10 relaxation of a clean slab (96 atoms): 7,028 s on 16 vCPUs (AMD EPYC).", "rev-vdW-DF2 relaxation of a clean slab, 2 runs (96 atoms): 578 to 790 s each on 16 vCPUs (AMD EPYC).", "search for sites and paths on the learned potential PET-MAD-S v1.6.0 (97 atoms): 1,398 s on 8 vCPUs (AMD EPYC).", "rev-vdW-DF2 single points that steer the search in the DFT code, 21 runs (97 atoms): 98 to 1,037 s each on 16 vCPUs (AMD EPYC, AMD EPYC 9755, Intel Xeon, Intel Xeon 6975P-C).", "search for sites and paths on the learned potential PET-OMat-S v1.0.0, corrected to the DFT points so far, 22 runs (97 atoms): 941 to 18,570 s each on 16 vCPUs (AMD EPYC, Intel Xeon).", "rev-vdW-DF2 points that settle a minimum, and its search for lower states, in the DFT code, 5 runs (97 atoms): 1,117 to 3,207 s each on 16 vCPUs (AMD EPYC, Intel Xeon).", "rev-vdW-DF2 points that settle a saddle, and its search for lower states, in the DFT code, 10 runs (97 atoms): 338 to 4,512 s each on 16 vCPUs (AMD EPYC, Intel Xeon).", "rev-vdW-DF2 points that settle a minimum, and its search for lower states, in the DFT code, 27 runs (97 atoms): 55 to 185 s each on one H100.", "rev-vdW-DF2 single points that steer the search in the DFT code, 21 runs (97 atoms): 12 to 39 s each on one H100.", "rev-vdW-DF2 points that settle a saddle, and its search for lower states, in the DFT code, 16 runs (97 atoms): 56 to 235 s each on one H100.", "rev-vdW-DF2 single point of a clean slab, with the search for lower states, in the DFT code (96 atoms): 542 s on 16 vCPUs (AMD EPYC).", "rev-vdW-DF2 states of a free atom in the DFT code (1 atoms): 48 s on 8 vCPUs (AMD EPYC).", "rev-vdW-DF2 single points for the adatom's vibrations in the DFT code, 2 runs (97 atoms): 30 to 41 s each on one H100.", "r²SCAN+rVV10 single point of a clean slab, with the search for lower states, in the DFT code (96 atoms): 89 s on one H100.", "r²SCAN+rVV10 states of a free atom in the DFT code (1 atoms): 89 s on 8 vCPUs (AMD EPYC).", "r²SCAN+rVV10 points that settle a saddle, and its search for lower states, in the DFT code, 7 runs (97 atoms): 173 to 746 s each on one H100.", "r²SCAN+rVV10 points that settle a minimum, and its search for lower states, in the DFT code, 6 runs (97 atoms): 278 to 395 s each on one H100.", "r²SCAN+rVV10 single points that steer the search in the DFT code, 15 runs (97 atoms): 85 to 185 s each on one H100.", "RPBE relaxation of a clean slab, 2 runs (96 atoms): 728 to 980 s each on 16 vCPUs (AMD EPYC).", "RPBE single point of a clean slab, with the search for lower states, in the DFT code (96 atoms): 894 s on 16 vCPUs (AMD EPYC).", "RPBE states of a free atom in the DFT code (1 atoms): 28 s on 8 vCPUs (AMD EPYC).", "RPBE points that settle a saddle, and its search for lower states, in the DFT code, 8 runs (97 atoms): 34 to 241 s each on one H100.", "RPBE points that settle a minimum, and its search for lower states, in the DFT code, 6 runs (97 atoms): 97 to 178 s each on one H100.", "RPBE single points that steer the search in the DFT code, 11 runs (97 atoms): 19 to 32 s each on one H100."]}